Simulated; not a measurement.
{"formula": "ZrIr2Si2", "space_group": "P4/nmm", "property": "relaxed structure and formation energy", "method": {"name": "r²SCAN", "program": "our DFT code", "known_error": "On alloys and other crystals with few anions or none in our tests, it missed measured formation enthalpies by 0.05 eV per atom and volumes by 1.5% on average. Its competing phases and elements may have used any of our builds. Put on one zero, their energies agreed within 0.13 meV per atom in nine of ten, but about one magnetic run in fifty ended in another state."}, "notes": ["A learned potential took the relaxation's first steps, and DFT finished it. No distortion of lower symmetry was looked for, except any that an order of spins or orbitals brings, so the crystal may be unstable against one.", "The values with spin–orbit coupling rest on a further run, with no atom moved. All the others leave it out. In our tests on six compounds, our DFT code and VASP differed by 0.01 eV per atom on average in the coupling's effect on the formation energy.", "The hull is built from a list of measured and predicted phases of these elements, in the same method. Most of those were relaxed by a learned potential and then loosely by DFT, which in a few left the potential's cell as it was.", "In our tests the cohesive energies of 22 transition metals missed by 0.4 eV per atom on average, and a compound carries its elements' errors in proportion.", "The states at the Fermi level are averaged over about 0.1 eV.", "A label such as Ir1 counts that element's sites, in the structure's order.", "The formation energy is relative to ω-Zr (lower in r²SCAN than its usual form), fcc Ir and diamond Si."], "values": {"formation_energy_eV_per_atom": -1.006, "energy_above_hull_meV_per_atom": 11, "cohesive_energy_eV_per_atom": 6.86, "band_gap_eV": 0.0, "states_at_fermi_level_per_eV_per_atom": 0.55, "unenhanced_sommerfeld_coefficient_mJ_per_K2_per_mol_of_atoms": 1.29, "density_g_per_cm3": 11.24, "volume_Å3_per_atom": 15.72, "magnetic_order": "none", "formation_energy_with_spin_orbit_eV_per_atom": -0.992, "band_gap_with_spin_orbit_eV": 0.0, "states_at_fermi_level_with_spin_orbit_per_eV_per_atom": 0.55, "dimensions_of_bonding": 3, "is_polar": false, "nearest_neighbours_Å": {"Ir–Si": 2.3, "Zr–Si": 3.06}, "neighbours": {"Zr": "8 Si (4 at 3.06 and 4 at 3.14 Å) and 8 Ir (4 at 3.08 and 4 at 3.16 Å)", "Ir1": "4 Si at 2.40 Å, 4 Ir at 2.85 Å and 4 Zr at 3.16 Å [distorted cuboctahedron]", "Ir2": "5 Si (1 at 2.30 and 4 at 2.37 Å) and 4 Zr at 3.08 Å", "Si1": "4 Ir at 2.37 Å, 4 Si at 2.85 Å and 4 Zr at 3.14 Å", "Si2": "5 Ir (1 at 2.30 and 4 at 2.40 Å) and 4 Zr at 3.06 Å"}, "lowest_mixture_of_other_formulas": [{"formula": "Zr4Ir7Si6", "space_group": "Im-3m", "share_of_atoms": 0.486, "formation_energy_eV_per_atom": -1.078, "structure_is_from": "Alexandria"}, {"formula": "Ir4Si5", "space_group": "P2_1/m", "share_of_atoms": 0.257, "formation_energy_eV_per_atom": -0.716, "structure_is_from": "the Materials Project"}, {"formula": "ZrIrSi", "space_group": "Pnma", "share_of_atoms": 0.257, "formation_energy_eV_per_atom": -1.2, "structure_is_from": "the Materials Project"}], "energy_above_that_mixture_meV_per_atom": 11}, "structure": {"origin_choice": 2, "cell": {"a": 4.025, "c": 9.701}, "sites": [["Zr", "2c", 0.25, 0.25, 0.2509], ["Ir", "2a", 0.75, 0.25, 0], ["Ir", "2c", 0.25, 0.25, 0.6289], ["Si", "2b", 0.75, 0.25, 0.5], ["Si", "2c", 0.25, 0.25, 0.8656]], "relaxed_in": "r²SCAN", "before_relaxation": {"source": "a calculated one, made by putting other elements into a structure from the Materials Project or the Crystallography Open Database and relaxing it with the learned potential PET-OMat", "space_group": "P4/nmm", "origin_choice": 2, "cell": {"a": 4.046, "c": 9.756}, "sites": [["Zr", "2c", 0.25, 0.25, 0.2505], ["Ir", "2a", 0.75, 0.25, 0], ["Ir", "2c", 0.25, 0.25, 0.6292], ["Si", "2b", 0.75, 0.25, 0.5], ["Si", "2c", 0.25, 0.25, 0.8653]]}}, "notes_on_the_results": {"notes": ["Another structure of this formula, one built by analogy with a form of ZrCo₂Si₂, in space group I4/mmm, lies 6 meV per atom above the crystal.", "No lower state came from starting with parallel or opposed spins."]}, "run_times": {"relaxation_and_ground_state": ["The learned potential PET-MAD, first guess at the structure, which DFT may not use (10 atoms): 15 s on 4 vCPUs (AMD EPYC).", "Our DFT code, r²SCAN single point, 10 runs: from 8 s (10 atoms, 196 k-points, light settings) to 31 s (20 atoms, 98 k-points, spin-polarised, light settings) on 4 vCPUs (AMD EPYC), summing to 2.8 min.", "Our DFT code, r²SCAN single point, 2 runs (20 atoms, 108 k-points, spin-polarised, light settings): 14 to 17 s each on 16 vCPUs (AMD EPYC).", "Our DFT code, r²SCAN relaxation (10 atoms, 256 k-points, 6 steps): 22 s on 4 vCPUs (AMD EPYC).", "Our DFT code, r²SCAN single point with band energies (10 atoms, 294 k-points, bands at 148 k-points): 9 s on 16 vCPUs (AMD EPYC).", "Our DFT code, r²SCAN single point with density of states (10 atoms, 147 k-points, 1,176-point k-mesh for the density of states): 14 s on 4 vCPUs (AMD EPYC).", "Our DFT code, r²SCAN+SOC single point with density of states (10 atoms, 147 k-points, 1,176-point k-mesh for the density of states): 22 s on 16 vCPUs (AMD EPYC).", "Together these used 31 vCPU-minutes."]}}